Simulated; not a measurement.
{"formula": "Zn4InSe5", "space_group": "R3m", "property": "band gap", "method": {"name": "HSE06, without phonons or spin–orbit coupling", "program": "dft", "known_error": "In our tests HSE06 left no gap in two magnets that are measured to have one of about 1 eV or more."}, "notes": ["The calculation keeps the crystal's symmetry, so it could miss a gap that needs orbitals or charges to order, or atoms to pair."], "caution": "The crystal's structure or ground state is in some doubt; see the notes after the results.", "values": {"band_gap_eV": 0.0, "sizes_of_the_largest_moments_within_atomic_spheres_μB": {"In": 0.19, "Se": 0.15}}, "structure": {"cell": {"a": 4.016, "c": 52.073}, "sites": [["Zn", "3a", 0, 0, 0], ["Zn", "3a", 0, 0, 0.1866], ["Zn", "3a", 0, 0, 0.3955], ["Zn", "3a", 0, 0, 0.7911], ["In", "3a", 0, 0, 0.5918], ["Se", "3a", 0, 0, 0.1395], ["Se", "3a", 0, 0, 0.3482], ["Se", "3a", 0, 0, 0.5354], ["Se", "3a", 0, 0, 0.7439], ["Se", "3a", 0, 0, 0.9526]], "relaxed_in": "r²SCAN+rVV10", "starting_structure": "a calculated one from the Alexandria database"}, "ground_state": {"method": "r²SCAN+rVV10", "program": "dft", "energy_above_hull_meV_per_atom": 109, "band_gap_eV": 0.0, "magnetic_order": "antiferromagnetic", "kind_of_order_is_decided_in_this_method": false}, "notes_on_the_results": {"notes": ["The valence and conduction bands overlap, by at least 0.15 eV.", "The remaining notes are on the crystal's structure and ground state.", "The magnetic order is undecided, since the lowest states are too close to rank with confidence. DFT often gives a metal weak moments that the real one lacks, so this one's may not be real."]}, "run_times": {"this_property": ["HSE06 single point with band energies (20 atoms, 49 k-points, bands at 5 k-points, spin-polarised): 3.6 min on 32 vCPUs (Intel Xeon)."]}}